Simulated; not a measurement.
{"formula": "TiCuIn", "space_group": "Cmcm", "property": "magnetic moments under pressure", "method": {"name": "r²SCAN, from cells of slightly less and more volume with the shape and atoms relaxed, at 0 K", "program": "dft", "known_error": "In our tests of r²SCAN on three strongly magnetic metals, the net moment's fall with pressure was within 12% of the measured one in two of them, but three times too small in YFe₂, and in 29 crystals whose d ln m/d ln V was 1 or more, another meta-GGA found no magnetic order in half, and typically differed by a factor of two in the rest."}, "caution": "The crystal's structure or ground state is in some doubt; see the notes after the results.", "values": {"log_moment_slope_with_log_volume": 7.88, "hydrostatic_bulk_modulus_GPa": 108}, "structure": {"cell": {"a": 4.271, "b": 10.818, "c": 4.254}, "sites": [["Ti", "4c", 0, 0.0958, 0.25], ["Cu", "4c", 0, 0.7541, 0.25], ["In", "4c", 0, 0.3998, 0.25]], "relaxed_in": "r²SCAN", "starting_structure": "a calculated one from the Open Quantum Materials Database"}, "ground_state": {"method": "r²SCAN", "program": "dft", "energy_above_hull_meV_per_atom": 43, "magnetic_order": "antiferromagnetic", "kind_of_order_is_decided_in_this_method": false}, "notes_on_the_results": {"notes": ["With 2% less and more volume (steps of 0.02 in ln V), and the shape and atoms relaxed, in the same magnetic order, the pressure changes by +2.27 and −2.05 GPa, which is a bulk modulus of 108 GPa. Each 1% of volume changes a by 0.35%, b by 0.32% and c by 0.33%.", "The integral of the spin density's size, which is 0.25 μB per atom, changes by −16.50% when squeezed and by +15.04% when stretched, so d ln m/d ln V is 7.88.", "The remaining notes are on the crystal's structure and ground state.", "The magnetic order is undecided, since the lowest states are too close to rank with confidence. DFT often gives a metal weak moments that the real one lacks, so this one's may not be real."]}, "run_times": {"this_property": ["r²SCAN relaxation in a fixed cell, 9 runs (12 atoms, 420 k-points, spin-polarised): from 31 s (2 steps) to 59 s (4 steps) on 16 vCPUs (AMD EPYC), summing to 6.9 min."]}}